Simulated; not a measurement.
{"formula": "Cu6Zn6Sn", "space_group": "Immm", "property": "plasma frequency and Fermi velocity", "method": {"name": "r²SCAN", "program": "The DFT code and BoltzTraP2 26.3.1", "known_error": "In our tests on 28 metals, its plasma frequencies missed the measured ones by 13% in the median and were mostly too high, most of all in the magnets Fe and FeSn, at 1.7 and 2.6 times the measured."}, "notes": ["BoltzTraP2 interpolated the bands from 4508 irreducible k-points. The sums over the Fermi surface are at 300 K, without spin–orbit coupling. The plasma frequency is Drude's, unscreened. All electrons are taken to have one mean free path λ, which isn't calculated. Correlations that make electrons heavier are left out.", "The remaining notes are on the crystal's structure and ground state.", "r²SCAN puts grey tin, the reference for Sn, about 0.1 eV per atom too far below white tin, the metal (against the real difference in Mehl et al., arXiv:2010.07168). So a metal's formation energy can be about 0.1 eV too high for each Sn atom, as our fit to measured intermetallics also finds, with a wide scatter. That changes its energy above the hull only where elemental Sn is a competing phase."], "values": {"plasma_frequency_eV": 5.17, "rms_fermi_velocity_1e5_m_per_s": 8.01, "resistivity_times_mean_free_path_1e-16_ohm_m2": 15.7, "lowest_plasma_frequency_eV": 4.94, "highest_plasma_frequency_eV": 5.3, "resistivity_times_mean_free_path_along_best_axis_1e-16_ohm_m2": 15.1, "resistivity_times_mean_free_path_along_worst_axis_1e-16_ohm_m2": 16.4}, "structure": {"cell": {"a": 4.92, "b": 8.452, "c": 8.627}, "sites": [["Cu", "4g", 0, 0.2317, 0], ["Cu", "8k", 0.25, 0.25, 0.25], ["Zn", "4h", 0, 0.1556, 0.5], ["Zn", "4i", 0, 0, 0.2058], ["Zn", "4j", 0.5, 0, 0.3512], ["Sn", "2b", 0, 0.5, 0.5]], "relaxed_in": "r²SCAN", "starting_structure": "a calculated one from the Alexandria database"}, "ground_state": {"method": "r²SCAN", "program": "dft", "energy_above_hull_meV_per_atom": 77, "magnetic_order": "none"}, "notes_on_the_results": {"notes": ["The plasma frequency is 5.30 eV along c, 5.28 along b and 4.94 along a, with a root mean square of 5.17. On their own k-mesh, these sums have 0.22 states per eV and atom at the Fermi level.", "The resistivity times λ is 15.1 × 10⁻¹⁶ Ω m² along c, 15.7 along b and 16.4 along a, with a harmonic mean of 15.7."]}, "run_times": {"this_property": ["r²SCAN single point with band energies, 14 runs (13 atoms, 256 k-points): from 11 s (bands at 89 k-points) to 54 s (bands at 320 k-points) on 16 vCPUs, summing to 6.5 min.", "BoltzTraP2, band interpolation and Boltzmann transport, 4 runs (13 atoms, 5 bands): from 8 s (89 irreducible k-points) to 18 s (1,408 irreducible k-points) on 4 vCPUs (AMD EPYC), summing to 47 s.", "BoltzTraP2, band interpolation and Boltzmann transport (13 atoms, 5 bands, 4,508 irreducible k-points): 95 s on 32 vCPUs (AMD EPYC).", "Together these used 2.6 vCPU-hours."]}}